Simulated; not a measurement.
{"formula": "ScMn6Sn2Ge4", "space_group": "P6/mmm", "property": "Bader charges", "method": {"name": "r²SCAN, with Bader's analysis of the density", "program": "our DFT code", "known_error": "In our tests on over 100 crystals, our DFT code's and VASP's mean charges of an element differed by 0.01 e in the median, and by about 0.3 e at most, in perchlorates, where our DFT code's match a calculation with all the electrons."}, "notes": ["Sites are numbered by element in the order of the structure's list, and are given only where an element's atoms differ by 0.05 e or more.", "A Bader charge is not an oxidation state: in a salt it's usually smaller, and in an alloy it also counts how the atoms share the space.", "Our own script averages the atoms' charges, and gives any maximum of the density on a bond between two like atoms of a non-metal or metalloid to those atoms.", "Electrons between the atoms, as in an electride, count as an atom's unless the density has a maximum there.", "The values leave out spin–orbit coupling.", "The remaining notes are on the crystal's structure and ground state.", "r²SCAN puts grey tin, the reference for Sn, about 0.1 eV per atom too far below white tin, the metal (against the real difference in Mehl et al., arXiv:2010.07168). So a metal's formation energy can be about 0.1 eV too high for each Sn atom, as our fit to measured intermetallics also finds, with a wide scatter. That changes its energy above the hull only where elemental Sn is a competing phase.", "r²SCAN can give a metal moments that are too large, or that the real one lacks, and can choose the wrong order."], "structure": {"cell": {"a": 5.185, "c": 8.585}, "sites": [["Sc", "1a", 0, 0, 0], ["Mn", "6i", 0.5, 0, 0.2353], ["Sn", "2d", "1/3", "2/3", 0.5], ["Ge", "2c", "1/3", "2/3", 0], ["Ge", "2e", 0, 0, 0.3204]], "relaxed_in": "r²SCAN", "starting_structure": "a calculated one from the Open Quantum Materials Database"}, "values": {"mean_charges_e": {"Sc": 1.56, "Mn": 0.22, "Sn": -0.01, "Ge": -0.71}, "charges_of_unlike_sites_e": {"Ge1": -0.81, "Ge2": -0.6}, "mean_basin_volumes_Å3": {"Sc": 11.1, "Mn": 12.2, "Sn": 19.7, "Ge": 19.1}}, "ground_state": {"method": "r²SCAN", "program": "our DFT code", "energy_above_hull_meV_per_atom": 63, "magnetic_order": "antiferromagnetic"}, "run_times": {"this_property": ["Our DFT code, r²SCAN single point with Bader charges (26 atoms, 300 k-points, spin-polarised): 64 s on 16 vCPUs (Intel Xeon)."]}}